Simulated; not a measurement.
{"film": "amorphous SiO₂ of ordinary density, built by bond switching", "guest": "Li", "charge": "+1", "method": "Plane-wave PAW DFT in our DFT code, at Γ, in fixed periodic cells with one added atom of the guest. Many starts were proposed by a learned potential, and r²SCAN found every structure here, with a cutoff of 330 eV, coarse grids and a held total spin. Energies are single points at those structures, with a free spin and the program's search for lower electronic states, in r²SCAN, r²SCAN+rVV10 and PBEsol at 570 eV, and in HSE06 and DD-PBE0 at 510 eV. (The cutoffs are smooth, and the program's warnings quote their upper ends, 10% higher.) Another method may prefer another site, spin or path than r²SCAN's. DD-PBE0 is PBE0 with 1/ε∞ of exact exchange, here 0.47. A full shell with a wide gap was tested for a magnetic state only in r²SCAN. There is no spin–orbit coupling, and no thermal or zero-point term. A cell's highest filled and lowest empty Kohn–Sham levels are given where they lie at the guest, shifted for its images, which can put them outside the gap.", "cells": "The film is modelled by 5 periodic cells, with no surface, which were chosen from 12 for a low energy and a wide gap. Each was built from chosen groups, with no dangling bond, by Wooten, Winer and Weaire's bond switching on our own rough springs, at a chosen 2.2 g/cm³, so its chemistry is assumed, and a deposited film has more defects. The learned potential PET-MAD-S 1.6 then relaxed each, with or without a brief anneal, and kept whichever of 50 or more local disturbances lowered it, and r²SCAN+rVV10 relaxed it to zero stress. This record uses 2 of them.", "check_against_measurements": "This film and charge haven't been checked. In the method's main check, which it missed, singly charged ions' barriers in SiO₂ and As₂Se₃ were about a quarter too low. Six looser comparisons were from 56% too low to 31% too high, and four disputed or doubtful measurements were missed by factors of 2 to 9.", "known_errors": "Cells' barriers scatter by a median 21% of their mean. A missed chain leaves a barrier too high, and a missed site too low. Searched twice as hard from another seed, 11 barriers under 2.8 eV moved by a mean of 7% (37% at worst). Higher ones are usually too high: 11 moved by a mean of 12% (39% at worst), mostly downwards. The RPA, at r²SCAN's structures, differed from 113 full shells' barriers by a mean of 4%, and VASP's r²SCAN from 14 barriers by 1%. In cells four times as large, 9 barriers at charge +1 moved by a mean of 1.4%, and 3 other saddles weren't found again. Real films have rarer and deeper traps, and other defects, than a few small cells do.", "film_alone": {"atoms_in_a_cell": {"Si": 36, "O": 72}, "density_g_per_cm3": 2.27, "r²SCAN_permittivity_at_Γ_as_a_median_of_three_cells": {"static": 3.81, "optical": 2.13}, "gap_at_Γ_eV": {"r²SCAN": 6.45, "r²SCAN+rVV10": 6.32, "PBEsol": 5.72, "HSE06": 7.55, "DD-PBE0": 10.63}}, "definitions": "A cell's barrier is the highest top on the lowest chain of hops found that takes the guest from its lowest site to a site at least 10 Å away, and counts from the lowest site. The search, in r²SCAN, pulled the guest from the low sites in many directions, ran elastic bands between some of them, converged the saddles that mattered, and relaxed to both sides of each. The other methods were run only at the first site and r²SCAN's one or two highest tops, so they can miss their own highest. It's that atom's own barrier, with no field and no other defect. The charge is the whole cell's, and the barrier has no correction for its images. The film's strain energy is that of its atoms as they stand, with the guest taken away, over the untouched film. Its lasting change compares the last site with the first, each emptied and relaxed. Two of the film's atoms count as bonded up to 0.33 Å over their covalent radii's sum, unless both are Si, Ge, B or P and they share two or more N, O or C neighbours. A bond is listed as broken or made only if their distance also changes by over 0.5 Å, and a metal's contacts with metals, Si or Ge aren't listed.", "this_charge's_mean_energy_over_the_stablest_at_mid-gap_eV": {"r²SCAN": 0.0, "HSE06": 0.0}, "mean_barrier_eV": {"r²SCAN": 0.64, "r²SCAN+rVV10": 0.64, "PBEsol": 0.6, "HSE06": 0.64, "DD-PBE0": 0.71}, "methods_spread_percent_of_r²SCAN's": 17, "methods_agree_on_the_cells'_order": true, "rates": {"about": "log₁₀ of the rate a second of such a move, from each method's mean barrier, with an assumed prefactor of 10¹³ a second, no field, and the film and the charge unchanged. An error of 0.2 eV is 1.5 powers of ten at 400 °C.", "100 °C": {"r²SCAN": 4.4, "r²SCAN+rVV10": 4.4, "PBEsol": 4.9, "HSE06": 4.4, "DD-PBE0": 3.4, "r²SCAN's_slowest_and_fastest_cells": [2.7, 6.2]}, "400 °C": {"r²SCAN": 8.2, "r²SCAN+rVV10": 8.2, "PBEsol": 8.5, "HSE06": 8.2, "DD-PBE0": 7.7, "r²SCAN's_slowest_and_fastest_cells": [7.3, 9.2]}}, "by_cell": {"cell 1": {"search": "342 pulls and 18 bands met 56 sites and 31 converged saddles, in 8,408 force calls, of which the last 3,623 gained little or nothing.", "barrier_eV": {"r²SCAN": 0.76, "r²SCAN+rVV10": 0.77, "PBEsol": 0.73, "HSE06": 0.77, "DD-PBE0": 0.85, "RPA on r²SCAN's orbitals, at Γ only, with a screening cutoff of 400 eV": 0.79}, "r²SCAN": {"lowest_site": {"film's_bonds_changed": "none", "neighbours_Å": "O 1.98, O 2.00, O 2.02, O 2.22", "guest's_Bader_charge_e": 0.92, "cell's_moment_μB": 0, "film's_strain_energy_eV": 0.51, "atoms_within_3.6_Å_of_the_guest_xyz": "O 0.56 0.06 -1.90; O -1.85 -0.34 0.69; O 0.24 1.86 0.75; O -0.30 -2.01 -0.89; Si 0.23 -1.49 -2.32; Si -2.79 0.79 -0.05; O -2.50 0.77 -1.63; Si 0.04 -3.13 0.22; O -0.94 -2.67 1.41; Si -2.32 -1.85 1.14; Si 1.62 2.24 1.58; Si -0.99 2.99 0.85; Si 0.75 1.34 -2.91; O -2.36 2.25 0.48; O 1.60 -2.88 0.56; O 2.93 1.84 0.74"}, "highest_top": {"distance_from_the_lowest_site_Å": 10.4, "film's_bonds_changed_since_then": "none", "neighbours_Å": "O 1.98, O 2.25, O 2.52", "guest's_Bader_charge_e": 0.94, "cell's_moment_μB": 0, "film's_strain_energy_eV": 0.51, "atoms_within_3.6_Å_of_the_guest_xyz": "O -0.60 0.86 -1.68; O 2.17 0.45 0.39; O 0.51 2.22 1.07; Si 1.65 1.24 1.73; O 0.90 0.11 2.59; Si 0.78 1.12 -2.58; O -0.03 -2.24 2.12; O 1.84 1.95 -1.70; Si -2.13 1.49 -1.89; O 1.45 -0.34 -2.86; O -3.02 1.00 -0.61; Si 3.00 1.26 -0.78"}, "hops": [{"top_eV": 0.34, "neighbours_at_the_top_Å": "O 1.88, O 1.96, O 2.45", "next_site_eV": 0.16, "neighbours_there_Å": "O 2.06, O 2.08, O 2.26, O 2.30", "guest_moves_Å": 2.7, "film's_largest_move_Å": 0.2}, {"top_eV": 0.73, "neighbours_at_the_top_Å": "O 1.88, O 1.91, O 2.02, O 2.28", "next_site_eV": 0.42, "neighbours_there_Å": "O 2.02, O 2.14, O 2.15, O 2.29", "guest_moves_Å": 4.6, "film's_largest_move_Å": 0.3}, {"top_eV": 0.66, "neighbours_at_the_top_Å": "O 1.85, O 1.93, O 2.01, O 2.22", "next_site_eV": 0.56, "neighbours_there_Å": "O 2.03, O 2.05, O 2.25, O 2.29, O 2.49", "guest_moves_Å": 2.8, "film's_largest_move_Å": 0.3}, {"top_eV": 0.74, "neighbours_at_the_top_Å": "O 1.96, O 2.09, O 2.46", "next_site_eV": 0.64, "neighbours_there_Å": "O 1.97, O 2.10, O 2.29, O 2.34", "guest_moves_Å": 4.1, "film's_largest_move_Å": 0.4, "lesser_sites_passed": 2}, {"top_eV": 0.76, "neighbours_at_the_top_Å": "O 1.98, O 2.25, O 2.52", "next_site_eV": 0.48, "neighbours_there_Å": "O 1.98, O 2.03", "guest_moves_Å": 4.0, "film's_largest_move_Å": 0.5}], "film's_bonds_changed_at_the_end": "none", "lasting_change_in_the_film_eV": 0.0}}, "cell 2": {"search": "211 pulls and 21 bands met 50 sites and 17 converged saddles, in 5,286 force calls, of which the last 3,662 gained little or nothing.", "barrier_eV": {"r²SCAN": 0.51, "r²SCAN+rVV10": 0.51, "PBEsol": 0.48, "HSE06": 0.51, "DD-PBE0": 0.56}, "r²SCAN": {"lowest_site": {"film's_bonds_changed": "none", "neighbours_Å": "O 1.97, O 2.00, O 2.06", "guest's_Bader_charge_e": 0.93, "cell's_moment_μB": 0, "film's_strain_energy_eV": 0.47, "atoms_within_3.6_Å_of_the_guest_xyz": "O 1.12 0.52 -1.54; O -0.44 1.53 1.21; O -1.86 -0.46 -0.75; O 1.04 -1.89 -1.99; Si 0.82 -0.53 -2.79; Si -1.99 0.19 -2.27; Si -2.92 -0.73 0.50; O 1.49 2.67 -0.14; Si 1.71 2.05 -1.61; Si -1.64 1.27 2.33; Si 0.45 2.90 1.08; O -2.79 0.54 1.49; O -0.76 -0.43 -3.15; O -1.71 1.77 -2.17; O -2.40 -2.08 1.24; O 2.37 -2.54 0.20; O -1.00 0.26 3.40"}, "highest_top": {"distance_from_the_lowest_site_Å": 7.9, "film's_bonds_changed_since_then": "none", "neighbours_Å": "O 1.98, O 2.15", "guest's_Bader_charge_e": 0.94, "cell's_moment_μB": 0, "film's_strain_energy_eV": 0.51, "atoms_within_3.6_Å_of_the_guest_xyz": "O 0.34 -1.77 0.82; O -1.52 0.82 1.28; O -1.81 1.33 -1.30; O 2.28 -0.15 1.28; Si -2.02 1.95 0.21; Si 1.70 -1.60 1.72; Si -1.05 -2.54 1.30; Si -1.69 0.02 2.73; O -0.90 3.08 0.37; O -1.86 -1.50 2.22; O -1.73 -2.84 -0.10"}, "hops": [{"top_eV": 0.17, "neighbours_at_the_top_Å": "O 2.02, O 2.02", "next_site_eV": 0.02, "neighbours_there_Å": "O 1.98, O 2.07, O 2.13, O 2.40", "guest_moves_Å": 3.0, "film's_largest_move_Å": 0.3}, {"top_eV": 0.3, "neighbours_at_the_top_Å": "O 1.89, O 1.96, O 1.98", "next_site_eV": 0.2, "neighbours_there_Å": "O 2.01, O 2.01, O 2.06, O 2.34", "guest_moves_Å": 2.6, "film's_largest_move_Å": 0.2}, {"top_eV": 0.51, "neighbours_at_the_top_Å": "O 1.98, O 2.15", "next_site_eV": 0.0, "neighbours_there_Å": "O 2.01, O 2.04, O 2.13, O 2.27", "guest_moves_Å": 5.3, "film's_largest_move_Å": 0.3, "lesser_sites_passed": 2}, {"top_eV": 0.35, "neighbours_at_the_top_Å": "O 1.87, O 1.97", "next_site_eV": 0.28, "neighbours_there_Å": "O 2.03, O 2.04, O 2.07", "guest_moves_Å": 2.2, "film's_largest_move_Å": 0.2}], "film's_bonds_changed_at_the_end": "none", "lasting_change_in_the_film_eV": 0.0}}}, "run_times": ["further relaxations at one charge, in r²SCAN at the searches' cutoff, in our DFT code, 2 runs (109 atoms): 815 to 1,055 s each on 8 vCPUs (AMD EPYC 9755).", "a stretch of the search for hops, in r²SCAN at the searches' cutoff, in our DFT code, 3 runs (109 atoms): 144 to 7,271 s each on 16 vCPUs (AMD EPYC, Intel Xeon, Intel Xeon 6975P-C).", "single points in r²SCAN, with the search for lower states, in our DFT code, 6 runs (108 to 109 atoms): 158 to 668 s each on 8 vCPUs (Intel Xeon).", "single points in r²SCAN, then r²SCAN+rVV10, then PBEsol, with the search for lower states, in our DFT code, 6 runs (109 atoms): 86 to 213 s each on 8 vCPUs (Intel Xeon).", "single points in HSE06, then DD-PBE0, with the search for lower states, in our DFT code, 6 runs (109 atoms): 121 to 241 s each on 16 vCPUs (AMD EPYC, Intel Xeon).", "relaxations of the film with the guest taken out, in r²SCAN at the searches' cutoff, in our DFT code, 2 runs (108 atoms): 303 to 329 s each on 4 vCPUs (Intel Xeon).", "single point with r²SCAN, then the RPA, in our DFT code, 3 runs (109 atoms): 45 s each on one H100."]}